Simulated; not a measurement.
{"formula": "Sr2Ta2O7", "space_group": "Cmcm", "property": "core-level binding energy in X-ray photoemission", "of": {"line": "O 1s"}, "method": {"name": "HSE06 without the valence electrons' spin–orbit coupling, with a core electron taken out of one atom in a supercell of 88 atoms, and the valence electrons relaxed (ΔSCF)", "program": "dft", "known_error": "In our tests without moments, this calculation in HSE06 missed 25 measured lines of B to Ti by 0.45 eV on average, mostly on the low side."}, "notes": ["The hole leaves the supercell charged. The DFT code adds 0.44 eV for its periodic images, with the electrons' permittivity of 3.9 to 4.2 that it gives in r²SCAN.", "Counted from the valence band's top, an energy tells as much of that top as of the atom's charge, and a spectrum that is counted from the Fermi level would lie higher.", "The sites of O are numbered as the structure lists them, and a value without a site is the mean over its atoms.", "The energies are the calculation's own, with no measured line to set their scale. In the supercell, the DFT code's search for a lower state of the electrons was off. Satellites, vibrations and surfaces are left out.", "The remaining notes are on the crystal's structure and ground state.", "In a wide-gap oxide of Ti, V, Nb, Ta, Mo or W, the gap in r²SCAN is typically 0 to 15% below the measured edge of absorption, by our tests."], "structure": {"cell": {"a": 3.958, "b": 27.316, "c": 5.702}, "sites": [["Sr", "4c", 0, 0.2865, 0.25], ["Sr", "4c", 0, 0.5533, 0.25], ["Ta", "4c", 0, 0.1597, 0.25], ["Ta", "4c", 0, 0.945, 0.25], ["O", "4a", 0, 0, 0], ["O", "4c", 0, 0.453, 0.25], ["O", "4c", 0, 0.6493, 0.25], ["O", "8f", 0, 0.0992, 0.0079], ["O", "8f", 0, 0.2063, 0.0119]], "relaxed_in": "r²SCAN", "starting_structure": "a calculated one from the Materials Project"}, "values": {"binding_energy_from_the_valence_band_top_eV": 526.62, "binding_energy_from_the_valence_band_top_by_site_eV": {"O1": 526.5, "O2": 527.08, "O3": 526.6, "O4": 526.7, "O5": 526.39}, "counted_from": "the valence band's top"}, "ground_state": {"method": "r²SCAN", "program": "dft", "energy_above_hull_meV_per_atom": 0, "magnetic_order": "none"}, "notes_on_the_results": {"notes": ["The same calculation in plain r²SCAN gives a mean of 528.01 eV. Part of that difference is the core's own, and alike in all of the element's crystals."]}, "run_times": {"this_property": ["HSE06 single point (22 atoms, 16 k-points): 12 s on 16 vCPUs (AMD EPYC).", "r²SCAN DFPT permittivity and Born charges with their ground state (22 atoms, 40 k-points, further k-points of its own for the field's response): 14 s on 16 vCPUs (AMD EPYC).", "pydefect, image-charge correction: 2 s on 4 vCPUs (AMD EPYC).", "HSE06 ΔSCF core-level binding energy from a ground state and a spin-polarised core-hole run, 5 runs (88 atoms, 4 k-points): 20 to 29 min each on 32 vCPUs (AMD EPYC), summing to 1.9 h.", "r²SCAN single point (22 atoms, 16 k-points): 20 s on 4 vCPUs (Intel Xeon).", "r²SCAN ΔSCF core-level binding energy from a ground state and a spin-polarised core-hole run, 5 runs (88 atoms, 4 k-points): 42 to 51 s each on 16 vCPUs (AMD EPYC), summing to 3.9 min.", "Together these used 60 vCPU-hours."]}}